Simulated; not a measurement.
{"formula": "Ni7InSb2", "space_group": "I4/mmm", "property": "orbital make-up of the electronic states", "method": {"name": "r²SCAN, with Löwdin's projections of the states", "program": "our DFT code", "known_error": "In our tests on 61 crystals, our DFT code and VASP agreed within 0.05 eV on a centre and 1 point on a share nine times in ten, but another choice of orbitals often changes a share by 10 to 60% of itself, and typically moves a centre by 0.1 eV, or by 0.3 for an early metal's d and 0.7 for a metal's p."}, "notes": ["Our DFT code projects the states on free atoms' orbitals, made orthogonal by Löwdin's method, and our own script averages over energy, so counts and shares are approximate.", "A shell's centre is the mean energy of the middle 80% of its filled states, over all its element's atoms, and its marks are the means around their 10% and 90% points. Its count includes its share of the bonds, so a formally empty shell has one too.", "Energies are from the Fermi level, and states are counted down to −12 eV, or −17 for In 5s, In 5p, Sb 5s and Sb 5p. A shell may have gaps between its marks, so its centre is a mean and needn't be a level. Weight in a distant band can pull a mark far out, and the centre too.", "Densities of states are of both spins, and are converged to about 5%, except beside narrow peaks and in dips. Those at the Fermi level are averaged over about 0.1 eV, so beside a steep edge they take in its tail.", "The rest of the states lies in shells that aren't named, such as most elements' outer s, or in no orbital, as between the atoms. Most metals' empty p shells aren't projected on, so their neighbours' counts and shares take in part of that weight.", "These states are calculated without spin–orbit coupling, which would split In 5p and Sb 5p."], "values": {"filled_shells": {"Ni 3d": {"electrons_per_atom": 8.9, "centre_eV": -1.69, "lower_mark_eV": -3.3, "upper_mark_eV": -0.6}, "In 5s": {"electrons_per_atom": 1.3, "centre_eV": -6.85, "lower_mark_eV": -8.9, "upper_mark_eV": -2.7}, "In 5p": {"electrons_per_atom": 2.5, "centre_eV": -3.88, "lower_mark_eV": -6.9, "upper_mark_eV": -1.5}, "Sb 5s": {"electrons_per_atom": 1.6, "centre_eV": -10.4, "lower_mark_eV": -11.6, "upper_mark_eV": -5.6}, "Sb 5p": {"electrons_per_atom": 3.6, "centre_eV": -4.25, "lower_mark_eV": -6.1, "upper_mark_eV": -1.4}}, "states_at_the_fermi_level_per_eV_per_atom": 0.47, "mean_states_per_eV_per_atom_in_ranges_from_the_fermi_level": {"−1.5 to 0 eV": 2.1, "−0.3 to 0 eV": 0.82, "0 to 0.3 eV": 0.32, "0 to 1.5 eV": 0.44}, "shares_at_the_fermi_level_percent": {"Ni 3d": 73, "Sb 5p": 13, "In 5p": 3, "In 5s": 2, "Sb 5s": 1, "the rest": 8}, "states_at_the_fermi_level_per_eV_per_atom_of_its_element": {"Ni 3d": 0.49, "In 5s": 0.084, "In 5p": 0.16, "Sb 5s": 0.025, "Sb 5p": 0.32}}, "structure": {"cell": {"a": 3.688, "c": 21.194}, "sites": [["Ni", "2a", 0, 0, 0], ["Ni", "4d", 0, 0.5, 0.25], ["Ni", "8g", 0, 0.5, 0.0869], ["In", "2b", 0, 0, 0.5], ["Sb", "4e", 0, 0, 0.168]], "relaxed_in": "r²SCAN", "starting_structure": "a calculated one from the Alexandria database"}, "ground_state": {"method": "r²SCAN", "program": "our DFT code", "energy_above_hull_meV_per_atom": 116, "magnetic_order": "none"}, "notes_on_the_results": {"notes": ["Within 1.5 eV of the Fermi level the density of states, per eV and atom and averaged over about 0.1 eV, is highest (3.70) at −1.10 eV. It stays above half of that from −1.83 to −0.78 eV, which reaches beyond those 1.5 eV. Within 1.5 eV of the Fermi level it is lowest (0.29) at +0.25 eV."]}, "run_times": {"this_property": ["Our DFT code, r²SCAN single point with density of states (10 atoms, 10×10×10 k-mesh, 18×18×18 k-mesh for the density of states): 70 s on 16 vCPUs (Intel Xeon)."]}}